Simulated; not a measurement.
{"formula": "Tl2AgCrS4", "space_group": "C2/c", "property": "magnetic ground state among collinear orders", "method": {"name": "r²SCAN+rVV10", "program": "dft", "known_error": "On metals of V to Ni other than oxides and halides in our tests, it told rightly whether a magnet has a net moment or is an antiferromagnet in 82 of 96, made strong magnets' net moments 14% too large on average, and gave moments to 13 of 22 that have no magnetic order. Its competing phases and elements may have used any of our builds. Put on one zero, their energies agreed within 0.13 meV per atom in nine of ten, but about one magnetic run in fifty ended in another state."}, "notes": ["The moments are spins alone, and a site's is that within a sphere whose radius is about 0.4 of its atom's shortest bond.", "A label such as S2 counts that element's sites, in the structure's order.", "The values with spin–orbit coupling rest on a further run, with no atom moved and the spins started along c. All the others leave it out.", "The polarisation is averaged over about 0.1 eV.", "Without a U, r²SCAN+rVV10 can turn an insulating sulfide or selenide with moments into a metal, as r²SCAN did GaV₄S₈ in our tests, though most such metals had no gap in HSE06 either.", "r²SCAN+rVV10 can give a metal moments that are too large, or that the real one lacks, and can choose the wrong order."], "caution": "Some of these results are doubtful; see the notes after them.", "values": {"magnetic_order": "ferromagnetic", "kind_of_order_is_decided_in_this_method": true, "net_moment_μB_per_formula_unit": 1.0, "magnetisation_T": 0.059, "site_moments_μB": {"Cr": 1.25, "S2": -0.07, "S1": -0.06}, "spin_polarisation_at_fermi_level_percent": 100, "whole_band_gap_of_the_insulating_spin_eV": 1.75, "with_spin_orbit": {"sizes_of_spin_moments_μB": {"Cr": 1.25}, "net_spin_moment_μB_per_formula_unit": 1.0}, "without_it_on_the_same_k_points": {"sizes_of_spin_moments_μB": {"Cr": 1.25}, "net_spin_moment_μB_per_formula_unit": 1.0}, "list_of_orders": [{"order": "parallel spins", "energy_meV_per_magnetic_atom": 0}, {"order": "spins opposed in none of the Cr–Cr pairs at 5.80 Å, 1/4 at 6.31 Å and half at 7.09 Å", "energy_meV_per_magnetic_atom": 13.2}, {"order": "spins opposed in none of the Cr–Cr pairs at 5.80 Å, half at 6.31 Å and none at 7.09 Å", "energy_meV_per_magnetic_atom": 19.7}, {"order": "spins opposed in none of the Cr–Cr pairs at 5.80 Å, half at 6.31 Å and all at 7.09 Å", "energy_meV_per_magnetic_atom": 31}, {"order": "spins opposed in all of the Cr–Cr pairs at 5.80 Å, 1/4 at 6.31 Å and half at 7.09 Å", "energy_meV_per_magnetic_atom": 33}]}, "structure": {"cell": {"a": 12.716, "b": 5.844, "c": 11.915, "beta": 117.54}, "sites": [["Tl", "8f", 0.1932, 0.0937, 0.1084], ["Ag", "4e", 0, 0.4055, 0.25], ["Cr", "4e", 0, 0.9042, 0.25], ["S", "8f", 0.0247, 0.2916, 0.6123], ["S", "8f", 0.1581, 0.1017, 0.3514]], "relaxed_in": "r²SCAN+rVV10", "starting_structure": "a calculated one from the Alexandria database"}, "ground_state": {"method": "r²SCAN+rVV10", "program": "dft", "energy_above_hull_meV_per_atom": 87}, "notes_on_the_results": {"notes": ["By their coarse meshes of k-points, the list's energies can be several meV off.", "The crystal's relaxation began in space group Fddd with 16 atoms in the primitive cell, and didn't keep that symmetry.", "This is the lowest state found from 13 collinear starts. The list's distances and energies, per Cr, are from rougher runs with fewer k-points, on the structure to which parallel spins first relaxed. With the two compared states relaxed and with the full k-points, the best other state lies 8.7 meV per Cr higher. The best other state turns over less often than the simplest orders do, as with two layers up and two down, or unevenly, as with one spin in four. Against parallel spins, the lowest of the simplest lies at +31 meV per Cr with the full k-points. The list leaves out further states, from +40 up.", "Parallel spins gain 12.7 meV per Cr by a distortion that changes the crystal's symmetry, to which an opposed order led, and the comparison allows for that.", "It is a half-metal, with its gap in the minority spin."]}}